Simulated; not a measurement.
{"formula": "MoCoNi6", "space_group": "Amm2", "property": "relaxed structure and formation energy", "method": {"name": "r²SCAN", "program": "dft", "known_error": "On magnetic metals in our tests, it missed measured formation enthalpies by 0.08 eV per atom and volumes by 2% on average. Its competing phases and elements may have used any of our builds. Put on one zero, their energies agreed within 0.13 meV per atom in nine of ten, but about one magnetic run in fifty ended in another state."}, "notes": ["A learned potential took the relaxation's first steps, and DFT finished it. No distortion of lower symmetry was looked for, except any that an order of spins or orbitals brings, so the crystal may be unstable against one.", "The hull is built from a list of measured and predicted phases of these elements, in the same method. Most of those were relaxed by a learned potential and then loosely by DFT, which in a few left the potential's cell as it was.", "In our tests the cohesive energies of 22 transition metals missed by 0.4 eV per atom on average, and a compound carries its elements' errors in proportion.", "The states at the Fermi level are averaged over about 0.1 eV.", "A label such as Ni1 counts that element's sites, in the structure's order.", "The formation energy is relative to bcc Mo, ferromagnetic fcc Co (lower in r²SCAN than its usual form) and ferromagnetic fcc Ni.", "Our list of phases has no other structure of this formula, so none was compared.", "r²SCAN puts the magnetic metals Cr, Fe and Co too low in energy beside many of their compounds, so one that has been made can seem unstable, most of all where that element is among its competing phases. In our tests, the formation energies of CoSb, Co₂P, Zr₂Co, HfCo₂, FeGe, FeSi and Cr₃Si lay about 0.1 to 0.2 eV per atom above measured ones, but those of Pt's alloys with Cr or Fe (CrPt₃, FePt, FePt₃ and Fe₃Pt) lay about as far below.", "r²SCAN can give a metal moments that are too large, or that the real one lacks, and can choose the wrong order."], "values": {"formation_energy_eV_per_atom": 0.046, "energy_above_hull_meV_per_atom": 80, "cohesive_energy_eV_per_atom": 4.74, "band_gap_eV": 0.0, "states_at_fermi_level_per_eV_per_atom": 0.83, "unenhanced_sommerfeld_coefficient_mJ_per_K2_per_mol_of_atoms": 1.97, "density_g_per_cm3": 9.5, "volume_Å3_per_atom": 11.07, "magnetic_order": "ferromagnetic", "kind_of_order_is_decided_in_this_method": true, "net_moment_μB_per_formula_unit": 2.64, "dimensions_of_bonding": 3, "is_polar": true, "nearest_neighbours_Å": {"Co–Ni": 2.46, "Ni–Ni": 2.48, "Mo–Ni": 2.49}, "neighbours": {"Mo": "10 Ni (2 at 2.49, 6 at 2.51 and 2 at 2.52 Å) and 2 Co at 2.51 Å [cuboctahedron]", "Co": "10 Ni at 2.46 to 2.55 Å and 2 Mo at 2.51 Å [cuboctahedron]", "Ni1": "2 Co at 2.46 Å and 10 Ni at 2.48 to 2.53 Å [cuboctahedron]", "Ni2": "10 Ni at 2.48 to 2.54 Å and 2 Mo at 2.49 Å [cuboctahedron]", "Ni3": "8 Ni at 2.48 to 2.53 Å, 2 Co at 2.50 Å and 2 Mo at 2.51 and 2.52 Å [cuboctahedron]", "Ni4": "8 Ni at 2.48 to 2.54 Å, 2 Co at 2.49 and 2.55 Å and 2 Mo at 2.51 Å [cuboctahedron]"}, "shortest_distances_of_other_pairs_Å": {"Mo–Mo": 3.49, "Co–Co": 3.49}, "lowest_mixture_of_other_formulas": [{"formula": "MoNi3", "space_group": "Pmmn", "share_of_atoms": 0.5, "formation_energy_eV_per_atom": -0.054, "structure_is_from": "the Materials Project"}, {"formula": "CoNi8", "space_group": "I4/mmm", "share_of_atoms": 0.321, "formation_energy_eV_per_atom": -0.007, "structure_is_from": "Alexandria"}, {"formula": "CoNi", "space_group": "Pmma", "share_of_atoms": 0.179, "formation_energy_eV_per_atom": -0.024, "structure_is_from": "our own calculations"}], "energy_above_that_mixture_meV_per_atom": 80}, "structure": {"cell": {"a": 3.494, "b": 7.166, "c": 7.077}, "sites": [["Mo", "2a", 0, 0, 0], ["Co", "2b", 0.5, 0, 0.255], ["Ni", "2a", 0, 0, 0.4988], ["Ni", "2b", 0.5, 0, 0.7483], ["Ni", "4d", 0, 0.2494, 0.25], ["Ni", "4e", 0.5, 0.2484, 0.5003]], "relaxed_in": "r²SCAN", "before_relaxation": {"source": "a calculated one from the Alexandria database", "space_group": "Amm2", "cell": {"a": 3.541, "b": 7.212, "c": 7.142}, "sites": [["Mo", "2a", 0, 0, 0], ["Co", "2b", 0.5, 0, 0.2476], ["Ni", "2a", 0, 0, 0.495], ["Ni", "2b", 0.5, 0, 0.7449], ["Ni", "4d", 0, 0.2498, 0.2475], ["Ni", "4e", 0.5, 0.2471, 0.4962]]}}, "run_times": {"relaxation_and_ground_state": ["The learned potential PET-OMat, first guess at the structure, which DFT may not use (8 atoms): 7 s on 4 vCPUs (Intel Xeon).", "r²SCAN single point, 4 runs (8 atoms): from 16 s (120 k-points, spin-polarised) to 41 s (512 k-points, spin-polarised, light settings) on 4 vCPUs (AMD EPYC), summing to 1.7 min.", "r²SCAN single point, 12 runs (spin-polarised): from 19 s (16 atoms, 256 k-points, light settings) to 95 s (16 atoms, 504 k-points) on 16 vCPUs (AMD EPYC), summing to 9.6 min.", "r²SCAN relaxation, 3 runs (spin-polarised): from 24 s (8 atoms, 448 k-points, 6 steps) to 47 s (16 atoms, 216 k-points, 5 steps) on 16 vCPUs (AMD EPYC), summing to 1.8 min.", "r²SCAN single point with band energies (8 atoms, 1,008 k-points, bands at 386 k-points, spin-polarised): 39 s on 16 vCPUs (AMD EPYC).", "Together these used 3.3 vCPU-hours."]}}